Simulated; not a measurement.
{"material": "amorphous Tb₂O₃ on monolayer WSe₂", "family": "amorphous insulators on monolayer channels", "design": {"channel": "WSe2", "host": "Tb", "guest": null, "share": 0.1, "nitrogen": 0}, "what": "one periodic stack of amorphous Tb₂O₃ and monolayer WSe₂, with two interfaces", "formula": "Tb46W12H8O73Se24", "method": "A stack is periodic, with one perfect trigonal prismatic sheet of 12 formula units between the two faces of a film of the insulator. The film was melted and quenched alone by the learned potential PET-MAD, with every mass set to 25 u, and four hydrogens on each face, which extra anions balance (two H₂O in an oxide). Restraints kept it within 21 Å, the anions apart, and each hydrogen on an anion near its face. That potential, with D3's dispersion, laid the sheet on the film and set the stack's height. Then r²SCAN+rVV10 relaxed its atoms for up to about eight steps at Γ, and r²SCAN at one other k-point lined up the sheet and the film's middle by the potentials at their atoms. The insulator's edges are medians over 6 cells of the glass alone, which PET-MAD quenched and r²SCAN relaxed. They are from PBE0 with 1/ε∞ of exact exchange, in one snapshot of PET-MAD's zero-point and 300 K vibrations. The sheet is cut from the 2H crystal, as r²SCAN+rVV10 relaxes that. Its edges are the free sheet's in HSE06, each moved as spin–orbit coupling moves r²SCAN's. The code is our DFT code, but for the crystal, the spin–orbit shifts and the glass's ε∞, which are VASP's.", "check_against_measurements": {"summary": "This method failed its check, against 20 barriers for holes by photoemission on MoS₂ and WS₂ of one or more layers. A change of insulator was 1.31 eV off (root mean square), where 0.5 was allowed and predicting no change gives 1.28. The values were 1.0 eV off, and the worst, one each of TiO₂ and ZnO, 2.5 eV. Three changes of channel on silica were 0.95 eV off, against 0.57. Six conduction edges by internal photoemission were from 0.4 eV too low to 1.4 eV too high. These figures are from before hydrogen was tethered to the anions in the melt. The channel's gap, which the barrier for electrons subtracts, is unchecked, as are the density, the permittivity and the bonds.", "properties": {}}, "known_limit": "Where our DFT code holds a lanthanide's 4f shell in the core, it uses pslibrary's PAW files with an added f projector. That projector was set by agreement with VASP, so a repeat in VASP isn't wholly independent.", "caveats": ["The barriers rest on the dipoles of the film's faces, which the potential and the assumed amount of hydrogen set, and the standard errors leave that out. The potential feels no long-range field, and nothing keeps a film unpolarised. So a stack's barriers are for the film's middle, between faces whose own can differ by 2 eV. An insulator that is grown on a sheet may meet it quite differently, and its screening of the sheet's gap isn't included.", "A stack has a gap if r²SCAN gives it over 0.3 eV at its one k-point. The others are averaged in, and the mean is unsound if they are the majority.", "The learned potential treated Tb as Y. DFT has Tb with its 4f shell in the core, so the edges leave out any 4f levels.", "By our own rule, a cell is partly crystallised if its cations' strongest Bragg peak is over half a perfect crystal's. Glassy ones have 0.15 to 0.4 of it, and some lie between.", "The hybrid's gaps of these glasses can miss those of real films by about 2 eV either way. Silica's is 9.9 eV against a measured 8.9 (Afanas'ev and Stesmans, 2000).", "The quick quench leaves defects in some films, such as molecules of water, or silicon with under four anions."], "this_stack": {"electron_barrier_ev": 2.905, "hole_barrier_ev": 0.492, "r2scan_gap_at_one_k_point_ev": 1.326}, "mean_of_all_stacks": {"electron_barrier_ev": 2.622, "hole_barrier_ev": 0.774, "percent_with_a_gap": 100.0}, "partly_crystallised": false, "strongest_bragg_peak_of_the_cations": 0.468, "closest_pair_across_without_hydrogen": {"atoms": "Se–O", "angstrom": 3.01}, "hydrogens_on_no_anion": 0, "oxygens_with_two_or_more_hydrogens": 0, "quench_ps": 13.8, "structure_from_learned_potential": {"lattice_angstrom": [[11.424, 0.0, 0.0], [-5.712, 9.894, 0.0], [0.0, 0.0, 25.191]], "sites_fractional": [["W", 0.1783, 0.668, 0.0584], ["Se", 0.8444, 0.3366, 0.9925], ["Se", 0.8459, 0.3364, 0.1244], ["W", 0.3454, 0.0017, 0.0582], ["Se", 0.0121, 0.6683, 0.9925], ["Se", 0.0113, 0.668, 0.1242], ["W", 0.1776, 0.1682, 0.057], ["Se", 0.8465, 0.8368, 0.9941], ["Se", 0.8479, 0.8381, 0.1229], ["W", 0.3447, 0.5033, 0.0574], ["Se", 0.0112, 0.1697, 0.9911], ["Se", 0.0137, 0.1709, 0.1242], ["W", 0.5108, 0.8359, 0.0592], ["Se", 0.1786, 0.5029, 0.9913], ["Se", 0.1785, 0.5017, 0.1242], ["W", 0.5126, 0.3353, 0.0578], ["Se", 0.1792, 0.0012, 0.9914], ["Se", 0.1776, 0.0008, 0.1227], ["W", 0.6782, 0.6686, 0.0587], ["Se", 0.3465, 0.3363, 0.9914], ["Se", 0.3443, 0.3349, 0.1221], ["W", 0.8469, 0.0056, 0.0585], ["Se", 0.5133, 0.6712, 0.9924], ["Se", 0.5109, 0.6686, 0.1241], ["W", 0.6782, 0.1698, 0.0588], ["Se", 0.3448, 0.8346, 0.9927], ["Se", 0.3435, 0.8351, 0.1249], ["W", 0.8443, 0.5023, 0.0583], ["Se", 0.5122, 0.1682, 0.992], ["Se", 0.5105, 0.1684, 0.1245], ["W", 0.0135, 0.8349, 0.0579], ["Se", 0.6783, 0.503, 0.9919], ["Se", 0.6777, 0.5016, 0.1242], ["W", 0.0124, 0.3364, 0.0578], ["Se", 0.6779, 0.0022, 0.9936], ["Se", 0.679, 0.0032, 0.1248], ["Tb", 0.3655, 0.6809, 0.4078], ["Tb", 0.1124, 0.0765, 0.3761], ["Tb", 0.2299, 0.4422, 0.3072], ["O", 0.3595, 0.3633, 0.4843], ["O", 0.54, 0.9747, 0.582], ["O", 0.0482, 0.4607, 0.3189], ["O", 0.1904, 0.1941, 0.5552], ["O", 0.5096, 0.9284, 0.8741], ["O", 0.4549, 0.2091, 0.6597], ["Tb", 0.0581, 0.7659, 0.4696], ["O", 0.5766, 0.5025, 0.6642], ["O", 0.7731, 0.182, 0.8711], ["O", 0.67, 0.77, 0.5529], ["O", 0.1836, 0.6756, 0.7644], ["O", 0.2751, 0.2745, 0.3313], ["Tb", 0.1954, 0.3904, 0.5172], ["Tb", 0.3438, 0.964, 0.368], ["O", 0.4438, 0.738, 0.6576], ["O", 0.9602, 0.6008, 0.5297], ["O", 0.8556, 0.0538, 0.5588], ["O", 0.0676, 0.9707, 0.4566], ["O", 0.9565, 0.1309, 0.3591], ["O", 0.3691, 0.2489, 0.7616], ["O", 0.5185, 0.6109, 0.4222], ["O", 0.175, 0.6445, 0.6007], ["Tb", 0.8206, 0.1738, 0.5004], ["Tb", 0.7101, 0.6427, 0.3881], ["Tb", 0.7143, 0.9871, 0.3672], ["O", 0.6158, 0.9348, 0.2696], ["O", 0.3844, 0.4644, 0.241], ["O", 0.2276, 0.4467, 0.3943], ["O", 0.0965, 0.068, 0.6926], ["O", 0.025, 0.4483, 0.6861], ["Tb", 0.4287, 0.2948, 0.2728], ["Tb", 0.7957, 0.6789, 0.8061], ["O", 0.9985, 0.7112, 0.2522], ["Tb", 0.1939, 0.2707, 0.7391], ["O", 0.8254, 0.3457, 0.4309], ["Tb", 0.3538, 0.7822, 0.5577], ["Tb", 0.5436, 0.6538, 0.7186], ["Tb", 0.4132, 0.3471, 0.6022], ["Tb", 0.5165, 0.5914, 0.511], ["O", 0.9156, 0.625, 0.6417], ["Tb", 0.586, 0.1806, 0.5998], ["Tb", 0.81, 0.3957, 0.8364], ["O", 0.9651, 0.1604, 0.768], ["Tb", 0.6828, 0.9169, 0.6141], ["O", 0.5878, 0.5242, 0.7772], ["O", 0.8209, 0.5108, 0.7649], ["Tb", 0.8565, 0.2558, 0.7135], ["O", 0.3466, 0.6502, 0.4947], ["O", 0.8446, 0.5693, 0.3435], ["Tb", 0.0399, 0.1509, 0.6145], ["Tb", 0.1822, 0.9188, 0.253], ["O", 0.8368, 0.0799, 0.6685], ["O", 0.8335, 0.701, 0.4598], ["O", 0.7307, 0.7936, 0.6689], ["O", 0.7651, 0.9938, 0.4512], ["O", 0.3316, 0.1349, 0.4111], ["Tb", 0.2369, 0.5102, 0.6471], ["Tb", 0.7513, 0.6601, 0.6108], ["Tb", 0.7797, 0.5604, 0.2603], ["O", 0.7563, 0.7774, 0.8787], ["O", 0.0157, 0.4174, 0.831], ["Tb", 0.8868, 0.945, 0.7256], ["O", 0.3714, 0.6501, 0.317], ["Tb", 0.2883, 0.0627, 0.7071], ["O", 0.231, 0.8817, 0.5272], ["Tb", 0.3564, 0.8148, 0.7203], ["O", 0.9573, 0.8026, 0.7536], ["Tb", 0.9903, 0.3213, 0.3909], ["O", 0.6277, 0.5005, 0.5519], ["O", 0.0184, 0.2723, 0.4704], ["Tb", 0.9387, 0.4552, 0.6031], ["O", 0.5702, 0.2983, 0.8532], ["Tb", 0.9959, 0.2312, 0.8469], ["O", 0.7089, 0.799, 0.3404], ["O", 0.1814, 0.745, 0.4044], ["Tb", 0.6093, 0.1182, 0.2636], ["O", 0.3037, 0.4957, 0.7331], ["O", 0.0569, 0.3502, 0.5862], ["Tb", 0.6113, 0.3714, 0.7183], ["Tb", 0.4096, 0.3805, 0.4027], ["O", 0.2316, 0.1309, 0.2303], ["Tb", 0.8625, 0.902, 0.5032], ["O", 0.8587, 0.5893, 0.8744], ["Tb", 0.2814, 0.1169, 0.5003], ["O", 0.7074, 0.1724, 0.338], ["O", 0.6572, 0.3382, 0.259], ["O", 0.7053, 0.2344, 0.7717], ["O", 0.742, 0.3158, 0.6595], ["Tb", 0.0888, 0.7911, 0.5993], ["Tb", 0.0646, 0.6563, 0.3289], ["Tb", 0.5653, 0.7309, 0.2773], ["O", 0.4511, 0.7455, 0.7773], ["O", 0.2719, 0.8076, 0.2919], ["Tb", 0.755, 0.4604, 0.4957], ["O", 0.413, 0.0878, 0.2891], ["O", 0.621, 0.4242, 0.4258], ["O", 0.7653, 0.3058, 0.5476], ["O", 0.4255, 0.5726, 0.8602], ["Tb", 0.2511, 0.5527, 0.8077], ["O", 0.9476, 0.8548, 0.5756], ["O", 0.1314, 0.9224, 0.3332], ["O", 0.209, 0.3232, 0.8287], ["O", 0.7137, 0.8122, 0.7784], ["Tb", 0.5412, 0.1075, 0.8225], ["Tb", 0.4375, 0.3881, 0.8332], ["Tb", 0.7048, 0.3539, 0.3646], ["O", 0.2329, 0.3151, 0.6542], ["O", 0.4866, 0.9005, 0.3892], ["O", 0.4124, 0.008, 0.7567], ["Tb", 0.0096, 0.6503, 0.7223], ["O", 0.204, 0.856, 0.6744], ["O", 0.6975, 0.6811, 0.2268], ["O", 0.5696, 0.4694, 0.3246], ["Tb", 0.5744, 0.7791, 0.8458], ["O", 0.3673, 0.5099, 0.5778], ["O", 0.455, 0.2093, 0.5494], ["H", 0.3668, 0.464, 0.2036], ["H", 0.1698, 0.1539, 0.2138], ["H", 0.7598, 0.7529, 0.2038], ["H", 0.325, 0.7606, 0.2942], ["H", 0.7449, 0.1548, 0.9072], ["H", 0.5153, 0.9439, 0.9117], ["H", 0.7646, 0.7388, 0.9113], ["H", 0.9166, 0.6365, 0.9038]]}, "structure_after_r2scan": {"lattice_angstrom": [[11.424, 0.0, 0.0], [-5.712, 9.894, 0.0], [0.0, 0.0, 25.191]], "sites_fractional": [["W", 0.2153, 0.6532, 0.0559], ["Se", 0.883, 0.3233, 0.9897], ["Se", 0.8832, 0.3213, 0.1223], ["W", 0.3841, 0.9879, 0.0557], ["Se", 0.0496, 0.6538, 0.9896], ["Se", 0.0505, 0.6544, 0.1229], ["W", 0.217, 0.1546, 0.0552], ["Se", 0.8857, 0.8218, 0.9903], ["Se", 0.8848, 0.8227, 0.122], ["W", 0.3827, 0.488, 0.0552], ["Se", 0.0498, 0.1555, 0.9887], ["Se", 0.0498, 0.1554, 0.1209], ["W", 0.5507, 0.8216, 0.0557], ["Se", 0.2167, 0.4883, 0.9886], ["Se", 0.2157, 0.4874, 0.1219], ["W", 0.5506, 0.3215, 0.0563], ["Se", 0.2173, 0.9873, 0.9892], ["Se", 0.2175, 0.9876, 0.1215], ["W", 0.7164, 0.6554, 0.0561], ["Se", 0.3848, 0.3218, 0.9889], ["Se", 0.383, 0.3205, 0.1216], ["W", 0.8833, 0.9882, 0.0553], ["Se", 0.5497, 0.6544, 0.9892], ["Se", 0.5484, 0.6546, 0.1217], ["W", 0.7171, 0.1542, 0.0557], ["Se", 0.3817, 0.8194, 0.9903], ["Se", 0.3833, 0.8206, 0.1222], ["W", 0.883, 0.4891, 0.0564], ["Se", 0.5508, 0.1557, 0.9894], ["Se", 0.5506, 0.1539, 0.1225], ["W", 0.0512, 0.8205, 0.056], ["Se", 0.7156, 0.4878, 0.9898], ["Se", 0.7166, 0.4896, 0.1228], ["W", 0.05, 0.3226, 0.0553], ["Se", 0.7174, 0.988, 0.989], ["Se", 0.7173, 0.9876, 0.1223], ["Tb", 0.3509, 0.6805, 0.406], ["Tb", 0.0993, 0.0808, 0.3771], ["Tb", 0.2148, 0.4427, 0.3043], ["O", 0.3477, 0.3642, 0.4834], ["O", 0.5279, 0.9785, 0.5843], ["O", 0.033, 0.4587, 0.317], ["O", 0.1844, 0.204, 0.5569], ["O", 0.5393, 0.9646, 0.8804], ["O", 0.4471, 0.2165, 0.6615], ["Tb", 0.0475, 0.7716, 0.4695], ["O", 0.5682, 0.5106, 0.6664], ["O", 0.7759, 0.1947, 0.876], ["O", 0.6601, 0.775, 0.5543], ["O", 0.1762, 0.685, 0.7683], ["O", 0.2578, 0.2741, 0.3288], ["Tb", 0.1873, 0.3978, 0.5181], ["Tb", 0.3274, 0.9646, 0.367], ["O", 0.4363, 0.7423, 0.66], ["O", 0.9474, 0.6101, 0.5315], ["O", 0.846, 0.0589, 0.5612], ["O", 0.0569, 0.9754, 0.4575], ["O", 0.9381, 0.1311, 0.3606], ["O", 0.3657, 0.2555, 0.7651], ["O", 0.5052, 0.6129, 0.4202], ["O", 0.1657, 0.6494, 0.6006], ["Tb", 0.8133, 0.1815, 0.5034], ["Tb", 0.698, 0.6471, 0.3864], ["Tb", 0.7003, 0.9901, 0.3711], ["O", 0.5885, 0.9293, 0.2509], ["O", 0.377, 0.4704, 0.2379], ["O", 0.2151, 0.4467, 0.392], ["O", 0.0883, 0.0763, 0.695], ["O", 0.019, 0.4573, 0.6884], ["Tb", 0.409, 0.2911, 0.2693], ["Tb", 0.7886, 0.6839, 0.8091], ["O", 0.9763, 0.7084, 0.2514], ["Tb", 0.1882, 0.2785, 0.7418], ["O", 0.8118, 0.3451, 0.4322], ["Tb", 0.3448, 0.785, 0.5569], ["Tb", 0.5374, 0.662, 0.7211], ["Tb", 0.4063, 0.3549, 0.6037], ["Tb", 0.5083, 0.5961, 0.5103], ["O", 0.9086, 0.6337, 0.6433], ["Tb", 0.5777, 0.1859, 0.602], ["Tb", 0.8025, 0.401, 0.8403], ["O", 0.9589, 0.169, 0.7709], ["Tb", 0.6724, 0.9222, 0.6164], ["O", 0.5804, 0.532, 0.7799], ["O", 0.8146, 0.5172, 0.7684], ["Tb", 0.8493, 0.2651, 0.7166], ["O", 0.333, 0.6482, 0.4935], ["O", 0.8269, 0.563, 0.3434], ["Tb", 0.0319, 0.1577, 0.6166], ["Tb", 0.1593, 0.9173, 0.2535], ["O", 0.8261, 0.0877, 0.6713], ["O", 0.8183, 0.7054, 0.4597], ["O", 0.7242, 0.8013, 0.6718], ["O", 0.7489, 0.9982, 0.4541], ["O", 0.3203, 0.14, 0.4097], ["Tb", 0.2315, 0.5191, 0.6491], ["Tb", 0.743, 0.667, 0.6126], ["Tb", 0.7529, 0.5496, 0.2604], ["O", 0.7359, 0.7622, 0.8858], ["O", 0.0082, 0.4236, 0.8342], ["Tb", 0.8786, 0.9538, 0.7282], ["O", 0.3549, 0.6516, 0.3143], ["Tb", 0.2794, 0.0687, 0.7082], ["O", 0.2214, 0.8829, 0.5265], ["Tb", 0.3483, 0.8208, 0.7224], ["O", 0.9505, 0.8108, 0.7571], ["Tb", 0.98, 0.3245, 0.3914], ["O", 0.6154, 0.5044, 0.5539], ["O", 0.0098, 0.273, 0.4705], ["Tb", 0.9303, 0.4624, 0.6048], ["O", 0.5658, 0.3118, 0.8588], ["Tb", 0.9901, 0.2368, 0.8505], ["O", 0.6882, 0.8039, 0.3381], ["O", 0.1677, 0.7462, 0.403], ["Tb", 0.5858, 0.1143, 0.2612], ["O", 0.2983, 0.5043, 0.7358], ["O", 0.0467, 0.3544, 0.5876], ["Tb", 0.602, 0.3778, 0.7207], ["Tb", 0.3953, 0.3831, 0.4007], ["O", 0.2094, 0.1269, 0.2255], ["Tb", 0.8529, 0.9074, 0.5048], ["O", 0.8605, 0.6021, 0.8809], ["Tb", 0.2739, 0.1274, 0.5003], ["O", 0.6796, 0.1649, 0.3365], ["O", 0.6286, 0.3304, 0.2472], ["O", 0.6915, 0.2433, 0.7743], ["O", 0.7349, 0.3247, 0.662], ["Tb", 0.0819, 0.7989, 0.6001], ["Tb", 0.047, 0.6533, 0.3276], ["Tb", 0.5486, 0.7354, 0.2725], ["O", 0.444, 0.754, 0.7814], ["O", 0.2535, 0.808, 0.2902], ["Tb", 0.7421, 0.4666, 0.4976], ["O", 0.3896, 0.0847, 0.2875], ["O", 0.6076, 0.4304, 0.4269], ["O", 0.7564, 0.314, 0.5496], ["O", 0.4172, 0.584, 0.8654], ["Tb", 0.2436, 0.5598, 0.8106], ["O", 0.9394, 0.8634, 0.577], ["O", 0.1105, 0.922, 0.3341], ["O", 0.2043, 0.3323, 0.8313], ["O", 0.7078, 0.8192, 0.7826], ["Tb", 0.5267, 0.1192, 0.8242], ["Tb", 0.4315, 0.3986, 0.8366], ["Tb", 0.6871, 0.3499, 0.3683], ["O", 0.2274, 0.3233, 0.6563], ["O", 0.4723, 0.9007, 0.3867], ["O", 0.4004, 0.0127, 0.7591], ["Tb", 0.0021, 0.6576, 0.7241], ["O", 0.1947, 0.8601, 0.6765], ["O", 0.6939, 0.6902, 0.2251], ["O", 0.5584, 0.4651, 0.3223], ["Tb", 0.5704, 0.7893, 0.8494], ["O", 0.3602, 0.5189, 0.5781], ["O", 0.4476, 0.2153, 0.5504], ["H", 0.3567, 0.4742, 0.2011], ["H", 0.1485, 0.1538, 0.2112], ["H", 0.7778, 0.7738, 0.22], ["H", 0.3062, 0.7604, 0.2931], ["H", 0.7036, 0.1129, 0.892], ["H", 0.4774, 0.934, 0.9102], ["H", 0.7544, 0.7073, 0.9095], ["H", 0.9545, 0.6524, 0.8908]]}, "definitions": "The barrier for holes is the channel's valence edge less the insulator's, and that for electrons is the insulator's conduction edge less the channel's. By our own rule, the glass's valence edge passes over one filled level for every 20 anions, which in oxides usually puts it 0.2 to 0.7 eV under the highest, and with nitrogen can put it further. Its conduction edge passes over up to as many empty levels that are spread over fewer than ten atoms.", "run_times": ["r²SCAN and HSE06 on the channel in our DFT code, 2 runs (3 to 12 atoms): 24 to 45 s each on 16 vCPUs (AMD EPYC, Intel Xeon).", "melt, quench and vibrations of the glass with PET-MAD, 6 runs (95 atoms): 2,027 to 2,539 s each on 4 vCPUs (AMD EPYC).", "r²SCAN relaxation of the glass in our DFT code, 6 runs (95 atoms): 109 to 561 s each on 16 vCPUs (AMD EPYC, Intel Xeon).", "levels of the glass in our DFT code, once with HSE06 and twice with dielectric-dependent PBE0, 6 runs (95 atoms): 208 to 405 s each on 16 vCPUs (AMD EPYC).", "melt and quench of the film with PET-MAD, 16 runs (127 atoms): 1,798 to 2,448 s each on 4 vCPUs (AMD EPYC).", "relaxation of the sheet on the film with PET-MAD and D3, 16 runs (163 atoms): 345 to 627 s each on 4 vCPUs (AMD EPYC).", "r²SCAN+rVV10 relaxation of the stack in our DFT code, 16 runs (163 atoms): 105 to 261 s each on 16 vCPUs (AMD EPYC, Intel Xeon)."]}